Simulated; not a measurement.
{"formula": "RbGeBr3", "space_group": "Pna2_1", "property": "infrared spectrum", "method": {"name": "r²SCAN+rVV10, from the harmonic vibrations at Γ and the Born charges, with the response to a field in r²SCAN", "program": "dft", "known_error": "In our tests of r²SCAN on 200 measured infrared and Raman lines of 41 crystals, half of the frequencies were within 1.6% and nine in ten within 7%, soft ones worst, but no intensity was compared with a measurement."}, "notes": ["By symmetry, the optical modes are 15A2, seen in Raman spectra alone; and 14A1 + 14B1 + 14B2, seen in both Raman and infrared spectra.", "Only a few kinds of bond are examined in naming a mode's motion, so it may also stretch others.", "The lines are at their harmonic, transverse frequencies. Stability away from Γ wasn't calculated. Intensities are areas, averaged over directions and for a mole of the formula as it's written. A relative one has the largest as 100, and is null where symmetry forbids the line. Brackets give the direction of the field that is absorbed. Only the main shares of the kinetic energy are given.", "The remaining notes are on the crystal's structure and ground state.", "The gap of a halide in r²SCAN+rVV10 is typically 25 to 35% too narrow, by our tests."], "caution": "Some of these results are doubtful; see the notes after them.", "values": {"infrared_active_lines": 42, "strongest_line_cm-1": 160, "its_intensity_km_per_mol": 226, "total_intensity_km_per_mol": 794, "highest_polar_longitudinal_frequency_cm-1": 217, "lines": [{"frequency_cm-1": 27, "symmetry": "A2", "relative_intensity": null, "raman_active": true, "kinetic_energy": "Br 64%, Rb 20%, Ge 16%", "motion": "shifts GeBr₃ groups"}, {"frequency_cm-1": 29, "symmetry": "A1 (∥ c)", "relative_intensity": 0, "raman_active": true, "kinetic_energy": "Br 54%, Rb 38%"}, {"frequency_cm-1": 34, "symmetry": "A1 (∥ c)", "relative_intensity": 0, "raman_active": true, "kinetic_energy": "Br 82%, Ge 16%", "motion": "shifts GeBr₃ groups"}, {"frequency_cm-1": 34, "symmetry": "B2 (∥ b)", "relative_intensity": 0, "raman_active": true, "kinetic_energy": "Br 67%, Rb 23%"}, {"frequency_cm-1": 38, "symmetry": "B1 (∥ a)", "relative_intensity": 0, "raman_active": true, "kinetic_energy": "Br 66%, Rb 29%"}, {"frequency_cm-1": 40, "symmetry": "A2", "relative_intensity": null, "raman_active": true, "kinetic_energy": "Br 85%", "motion": "shifts GeBr₃ groups"}, {"frequency_cm-1": 40, "symmetry": "A2", "relative_intensity": null, "raman_active": true, "kinetic_energy": "Br 60%, Ge 22%, Rb 19%"}, {"frequency_cm-1": 41, "symmetry": "A1 (∥ c)", "relative_intensity": 0, "raman_active": true, "kinetic_energy": "Br 85%", "motion": "turns GeBr₃ groups"}, {"frequency_cm-1": 41, "symmetry": "A2", "relative_intensity": null, "raman_active": true, "kinetic_energy": "Br 67%, Rb 29%", "motion": "turns GeBr₃ groups"}, {"frequency_cm-1": 43, "symmetry": "A2", "relative_intensity": null, "raman_active": true, "kinetic_energy": "Br 64%, Rb 20%, Ge 16%", "motion": "turns GeBr₃ groups"}, {"frequency_cm-1": 48, "symmetry": "B1 (∥ a)", "relative_intensity": 0, "raman_active": true, "kinetic_energy": "Br 60%, Rb 35%"}, {"frequency_cm-1": 49, "symmetry": "B2 (∥ b)", "relative_intensity": 0, "raman_active": true, "kinetic_energy": "Br 74%, Rb 23%", "motion": "turns GeBr₃ groups"}, {"frequency_cm-1": 51, "symmetry": "B1 (∥ a)", "relative_intensity": 0, "raman_active": true, "kinetic_energy": "Br 95%", "motion": "turns GeBr₃ groups"}, {"frequency_cm-1": 51, "symmetry": "A1 (∥ c)", "relative_intensity": 0, "raman_active": true, "kinetic_energy": "Br 72%, Rb 23%", "motion": "turns GeBr₃ groups"}, {"frequency_cm-1": 54, "symmetry": "A1 (∥ c)", "relative_intensity": 0, "raman_active": true, "kinetic_energy": "Rb 50%, Br 46%"}, {"frequency_cm-1": 54, "symmetry": "B2 (∥ b)", "relative_intensity": 0, "raman_active": true, "kinetic_energy": "Br 86%", "motion": "turns GeBr₃ groups"}, {"frequency_cm-1": 55, "symmetry": "B2 (∥ b)", "relative_intensity": 2, "raman_active": true, "kinetic_energy": "Rb 60%, Br 39%"}, {"frequency_cm-1": 56, "symmetry": "B2 (∥ b)", "relative_intensity": 4, "raman_active": true, "kinetic_energy": "Rb 52%, Br 34%"}, {"frequency_cm-1": 60, "symmetry": "A2", "relative_intensity": null, "raman_active": true, "kinetic_energy": "Br 53%, Rb 35%"}, {"frequency_cm-1": 60, "symmetry": "B1 (∥ a)", "relative_intensity": 0, "raman_active": true, "kinetic_energy": "Br 76%", "motion": "shifts GeBr₃ groups"}, {"frequency_cm-1": 62, "symmetry": "A2", "relative_intensity": null, "raman_active": true, "kinetic_energy": "Rb 49%, Br 42%"}, {"frequency_cm-1": 64, "symmetry": "B1 (∥ a)", "relative_intensity": 2, "raman_active": true, "kinetic_energy": "Br 68%, Rb 27%"}, {"frequency_cm-1": 64, "symmetry": "A1 (∥ c)", "relative_intensity": 6, "raman_active": true, "kinetic_energy": "Rb 58%, Br 30%"}, {"frequency_cm-1": 67, "symmetry": "B2 (∥ b)", "relative_intensity": 0, "raman_active": true, "kinetic_energy": "Br 89%", "motion": "shifts GeBr₃ groups"}, {"frequency_cm-1": 69, "symmetry": "B1 (∥ a)", "relative_intensity": 2, "raman_active": true, "kinetic_energy": "Rb 48%, Br 39%"}, {"frequency_cm-1": 71, "symmetry": "A2", "relative_intensity": null, "raman_active": true, "kinetic_energy": "Rb 54%, Br 39%"}, {"frequency_cm-1": 75, "symmetry": "B1 (∥ a)", "relative_intensity": 0, "raman_active": true, "kinetic_energy": "Rb 55%, Br 42%"}, {"frequency_cm-1": 76, "symmetry": "A1 (∥ c)", "relative_intensity": 3, "raman_active": true, "kinetic_energy": "Br 55%, Rb 29%, Ge 16%"}, {"frequency_cm-1": 77, "symmetry": "A2", "relative_intensity": null, "raman_active": true, "kinetic_energy": "Br 68%, Rb 28%"}, {"frequency_cm-1": 79, "symmetry": "B2 (∥ b)", "relative_intensity": 2, "raman_active": true, "kinetic_energy": "Rb 53%, Br 42%"}, {"frequency_cm-1": 79, "symmetry": "A1 (∥ c)", "relative_intensity": 4, "raman_active": true, "kinetic_energy": "Br 62%, Rb 33%"}, {"frequency_cm-1": 81, "symmetry": "B1 (∥ a)", "relative_intensity": 4, "raman_active": true, "kinetic_energy": "Rb 53%, Br 45%"}, {"frequency_cm-1": 82, "symmetry": "B2 (∥ b)", "relative_intensity": 1, "raman_active": true, "kinetic_energy": "Br 74%, Rb 22%", "motion": "bends GeBr₃ groups"}, {"frequency_cm-1": 83, "symmetry": "B2 (∥ b)", "relative_intensity": 0, "raman_active": true, "kinetic_energy": "Br 66%, Rb 17%, Ge 17%"}, {"frequency_cm-1": 85, "symmetry": "A1 (∥ c)", "relative_intensity": 0, "raman_active": true, "kinetic_energy": "Br 69%, Rb 28%", "motion": "bends GeBr₃ groups"}, {"frequency_cm-1": 87, "symmetry": "A2", "relative_intensity": null, "raman_active": true, "kinetic_energy": "Br 81%", "motion": "bends GeBr₃ groups"}, {"frequency_cm-1": 88, "symmetry": "B1 (∥ a)", "relative_intensity": 0, "raman_active": true, "kinetic_energy": "Br 77%", "motion": "bends GeBr₃ groups"}, {"frequency_cm-1": 91, "symmetry": "B1 (∥ a)", "relative_intensity": 0, "raman_active": true, "kinetic_energy": "Br 76%, Ge 23%", "motion": "bends GeBr₃ groups"}, {"frequency_cm-1": 91, "symmetry": "A2", "relative_intensity": null, "raman_active": true, "kinetic_energy": "Br 77%, Rb 18%", "motion": "bends GeBr₃ groups"}, {"frequency_cm-1": 93, "symmetry": "A1 (∥ c)", "relative_intensity": 0, "raman_active": true, "kinetic_energy": "Br 76%, Ge 21%", "motion": "bends GeBr₃ groups"}, {"frequency_cm-1": 97, "symmetry": "A1 (∥ c)", "relative_intensity": 0, "raman_active": true, "kinetic_energy": "Br 84%", "motion": "bends GeBr₃ groups"}, {"frequency_cm-1": 98, "symmetry": "B2 (∥ b)", "relative_intensity": 0, "raman_active": true, "kinetic_energy": "Br 74%", "motion": "bends GeBr₃ groups"}, {"frequency_cm-1": 110, "symmetry": "A2", "relative_intensity": null, "raman_active": true, "kinetic_energy": "Br 70%, Ge 27%", "motion": "bends GeBr₃ groups"}, {"frequency_cm-1": 110, "symmetry": "B1 (∥ a)", "relative_intensity": 5, "raman_active": true, "kinetic_energy": "Br 68%, Ge 25%", "motion": "bends GeBr₃ groups"}, {"frequency_cm-1": 114, "symmetry": "B2 (∥ b)", "relative_intensity": 0, "raman_active": true, "kinetic_energy": "Br 66%, Ge 33%", "motion": "bends GeBr₃ groups"}, {"frequency_cm-1": 149, "symmetry": "B2 (∥ b)", "relative_intensity": 96, "raman_active": true, "kinetic_energy": "Ge 59%, Br 41%", "motion": "stretches Ge–Br antisymmetrically"}, {"frequency_cm-1": 152, "symmetry": "A2", "relative_intensity": null, "raman_active": true, "kinetic_energy": "Ge 59%, Br 40%", "motion": "stretches Ge–Br antisymmetrically"}, {"frequency_cm-1": 154, "symmetry": "A1 (∥ c)", "relative_intensity": 56, "raman_active": true, "kinetic_energy": "Ge 61%, Br 39%", "motion": "stretches Ge–Br antisymmetrically"}, {"frequency_cm-1": 160, "symmetry": "B1 (∥ a)", "relative_intensity": 100, "raman_active": true, "kinetic_energy": "Ge 54%, Br 45%", "motion": "stretches Ge–Br"}, {"frequency_cm-1": 162, "symmetry": "A2", "relative_intensity": null, "raman_active": true, "kinetic_energy": "Ge 60%, Br 40%", "motion": "stretches Ge–Br"}, {"frequency_cm-1": 175, "symmetry": "A1 (∥ c)", "relative_intensity": 50, "raman_active": true, "kinetic_energy": "Ge 54%, Br 46%", "motion": "stretches Ge–Br symmetrically"}, {"frequency_cm-1": 190, "symmetry": "A1 (∥ c)", "relative_intensity": 0, "raman_active": true, "kinetic_energy": "Ge 60%, Br 40%", "motion": "stretches Ge–Br antisymmetrically"}, {"frequency_cm-1": 193, "symmetry": "B1 (∥ a)", "relative_intensity": 0, "raman_active": true, "kinetic_energy": "Ge 60%, Br 40%", "motion": "stretches Ge–Br antisymmetrically"}, {"frequency_cm-1": 198, "symmetry": "B2 (∥ b)", "relative_intensity": 0, "raman_active": true, "kinetic_energy": "Ge 62%, Br 38%", "motion": "stretches Ge–Br antisymmetrically"}, {"frequency_cm-1": 208, "symmetry": "A2", "relative_intensity": null, "raman_active": true, "kinetic_energy": "Ge 51%, Br 48%", "motion": "stretches Ge–Br"}, {"frequency_cm-1": 212, "symmetry": "B2 (∥ b)", "relative_intensity": 4, "raman_active": true, "kinetic_energy": "Br 51%, Ge 49%", "motion": "stretches Ge–Br symmetrically"}, {"frequency_cm-1": 216, "symmetry": "B1 (∥ a)", "relative_intensity": 0, "raman_active": true, "kinetic_energy": "Ge 55%, Br 45%", "motion": "stretches Ge–Br"}]}, "structure": {"cell": {"a": 8.187, "b": 7.407, "c": 11.17}, "sites": [["Rb", "4a", 0.0911, 0.0395, 0], ["Ge", "4a", 0.0338, 0.5184, 0.2303], ["Br", "4a", 0.0065, 0.5799, 0.0082], ["Br", "4a", 0.1816, 0.8089, 0.2832], ["Br", "4a", 0.2051, 0.8307, 0.7104]], "relaxed_in": "r²SCAN+rVV10", "starting_structure": "a measured one from the Crystallography Open Database"}, "ground_state": {"method": "r²SCAN+rVV10", "program": "dft", "energy_above_hull_meV_per_atom": 0, "magnetic_order": "none"}, "notes_on_the_results": {"notes": ["The second strongest line, at 149 cm⁻¹, is 96% as strong as the strongest, so a small error could make them change places.", "The Born charges, as means over directions and each element's atoms, are 1.23 for Rb, 3.02 for Ge and −1.42 for Br. A line's dipole needn't follow from the mean Born charges, since their principal values run from −3.12 to −0.51 for Br."]}, "run_times": {"this_property": ["r²SCAN+rVV10 finite-difference Γ-point phonons with their ground state (20 atoms, 24 k-points): 2.4 min on 16 vCPUs (AMD EPYC).", "r²SCAN DFPT permittivity and Born charges with their ground state (20 atoms, 24 k-points, 100-point k-mesh for the density and further k-points of its own for the field's response): 99 s on 16 vCPUs (AMD EPYC).", "Together these used 65 vCPU-minutes."]}}